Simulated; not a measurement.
{"material": "P4₁32 Mo₃Al₂C(100) on I4₁/amd Mo₂N(001)", "family": "joints between two conductors", "design": {"substrate": "Mo2N", "film": "Mo3Al2C", "fit": 1}, "method": "One abrupt interface between two stoichiometric slabs in vacuum, at 0 K, with the film strained to the substrate. Indices are on the axes of each space group's standard setting. Each crystal was relaxed beforehand in r²SCAN+rVV10 in VASP. The learned potential PET-MAD ranked its faces and endings, and with D3 chose the arrangement, and but for magnetic metals and some other magnets set the film's thinning and inner displacements and each slab's far face, which DFT holds as they are. r²SCAN+rVV10 in our DFT code (PAW, 480 eV, dipole correction) relaxed up to 6 Å on each side of the interface, and the same atoms of each slab alone, for up to three pairs of endings. The values are those of the pair with the highest work of separation less the cost of its two cuts, which is the potential's less what the bare slabs gain in DFT.", "check_against_measurements": {"summary": "The works were compared with published values for 30 pairs. The 6 pairs of solid elements, whose values rest on estimated surface energies, were 0.27 J/m² off (root mean square), but the 24 of a metal on a carbide, nitride or boride, mostly measured as liquid drops and then raised by 28% (the median by which the solid metals' calculated surface energies exceed their liquids' measured surface tensions), were 1.3 J/m² too high on average, and their differences hardly beat predicting none (1.15 against 1.26 J/m²). The work functions of 41 faces, nearly all of elements, were 0.31 eV off, and 0.11 eV too low on average. Works between other compounds, and the distance, are unchecked. About a fifth of the library was added after this comparison: most of its magnets, ordered alloys and semimetals, every crystal of over 24 atoms, and those with Pr, Nd or a noble gas.", "properties": {"work of separation": {"bar": "missed, with an error in a change of 1.18 J/m², against a bar of 0.45 and 1.44 for predicting no change", "least_change_taken_as_resolved": "1.45 J/m²"}, "contact potential": {"bar": "missed, with an error in a change of 0.41 eV, against a bar of 0.30 and 0.82 for predicting no change", "least_change_taken_as_resolved": "0.45 eV"}}}, "warnings": ["Nothing tests how far the two crystals would react in time, or whether this interface could be grown. Other faces, endings or oxygen contents can give very different values."], "caution": "Some of these results are doubtful; see the notes after them.", "substrate": {"formula": "Mo2N", "space_group": "I4_1/amd", "lattice_lengths_A": [4.255, 4.255, 7.913], "face": "(001)", "cells_in_the_ending": 1, "outer_planes_before_relaxing": "Mo₂N, Mo₂N at 2.1 Å", "on_the_relaxed_bare_face": "each element's outermost atom lies at a depth of 0.0 Å for N and 0.3 Å for Mo", "bare_work_function_eV": 3.76}, "film": {"formula": "Mo3Al2C", "space_group": "P4_132", "lattice_lengths_A": [6.846, 6.846, 6.846], "face": "(100)", "cells_in_the_ending": 1, "outer_planes_before_relaxing": "MoC, MoAl at 0.5 Å, MoAl at 1.3 Å, MoC at 1.7 Å", "on_the_relaxed_bare_face": "each element's outermost atom lies at a depth of 0.0 Å for Mo, 0.1 Å for Al and 0.4 Å for C", "note": "The lattice lengths are the unstrained crystal's, and the bare levels the strained film's.", "bare_work_function_eV": 4.24}, "fit": "2 cells of Mo₃Al₂C(100) on 5 of Mo₂N(001), with [011] along [120], in 90.5 Å² and 174 atoms; the film is strained by −1.7% and −1.7% in the plane and +2.1% along its normal", "values": {"work_of_separation_J_per_m2": 4.53, "shortest_distance_across_A": 2.01, "contact_potential_eV": 0.49}, "standard_errors": {"work_of_separation_J_per_m2": 0.1, "contact_potential_eV": 0.03, "shortest_distance_across_A": 0.01}, "definitions": {"work_of_separation_J_per_m2": "The energy to part the interface into two relaxed slabs, with the film still strained.", "shortest_distance_across_A": "The shortest distance between an atom of the substrate and one of the film.", "contact_potential_eV": "The film's work function less the substrate's, on the bare faces that join.", "standard_errors": "Rough allowances for tied endings, a field in a slab, charge in r²SCAN's bands or a semimetal's gap on the k-mesh. They aren't statistical, and leave out the method's own error."}, "search": ["the learned potential PET-MAD, with D3's dispersion, relaxed 96 placings of 3 pairs of endings, and has a work of separation of 4.75 J/m² for this one", "Mo₂N ends, before relaxing and in one cell of its face, in Mo₂N, Mo₂N at 2.1 Å", "Mo₃Al₂C ends, before relaxing and in one cell of its face, in MoC, MoAl at 0.5 Å, MoAl at 1.3 Å, MoC at 1.7 Å", "Mo₃Al₂C is chiral, and the search may have laid it in either hand"], "other_endings": ["in the same DFT with Mo₃Al₂C ending in MoAl, MoC at 0.5 Å, MoAl at 1.0 Å, MoAl at 1.8 Å, which ranks 0.13 J/m² behind: contact potential +0.54 eV and work of separation 4.33 J/m², with a bare work function of 4.30 eV for Mo₃Al₂C and Al–N nearest across (its joined cell's furthest atom, of Al, moved 0.85 Å)", "in the same DFT with Mo₃Al₂C ending in MoAl, MoAl at 0.9 Å, MoC at 1.3 Å, MoAl at 1.8 Å, which ranks 0.67 J/m² behind: contact potential +0.61 eV and work of separation 3.83 J/m², with a bare work function of 4.37 eV for Mo₃Al₂C and Al–N nearest across (its joined cell's furthest atom, of Mo, moved 0.39 Å)", "another pair of endings ties with the first, in this ranking or in the potential's alone, so its values could have come first"], "bonding": "shortest distance across 2.01 Å (Al–N, the film's atom first); contacts within 1.17 times their covalent radii and 0.7 Å of both atoms' shortest: Al–N 2.2 per nm² at 2.01–2.05 Å, Mo–N 2.2 per nm² at 2.03–2.08 Å, C–Mo 4.4 per nm² at 2.08–2.14 Å, Al–Mo 8.8 per nm² at 2.65–2.95 Å, Mo–Mo 12.1 per nm² at 2.67–2.91 Å", "structure": {"cell_A": [[4.255, 8.51, 0.0], [-8.51, 4.255, 0.0], [0.0, 0.0, 38.4]], "symbols": "Mo N Mo Mo N Mo Mo N Mo Mo N Mo Mo N Mo Mo N Mo Mo N Mo Mo N Mo Mo N Mo Mo N Mo Mo N Mo Mo N Mo Mo N Mo Mo N Mo Mo N Mo Mo N Mo Mo N Mo Mo N Mo Mo N Mo Mo N Mo Mo N Mo Mo N Mo Mo N Mo Mo N Mo Mo N Mo Mo N Mo Mo N Mo Mo N Mo Mo N Mo Mo N Mo Al Mo Mo Al Mo C Al Mo Mo Al Mo C Al Mo Mo Al Mo C Al Mo Mo Al Mo C Al Mo Mo Al Mo C Al Mo Mo Al Mo C Al Mo Mo Al Mo C Al Mo Mo Al Mo C Al Mo Mo Al Mo C Al Mo Mo Al Mo C Al Mo Mo Al Mo C Al Mo Mo Al Mo C Al Mo Mo Al Mo C Al Mo Mo Al Mo C", "substrate_atoms": 90, "positions_from_the_learned_potential_A": [[-2.15, 6.51, 7.88], [-4.28, 6.31, 7.58], [-0.01, 8.48, 7.92], [-2.15, 4.26, 9.63], [-2.17, 6.36, 9.87], [-0.03, 6.33, 9.75], [-4.29, 4.28, 11.68], [-2.18, 4.26, 11.76], [-2.11, 6.39, 11.94], [-4.31, 6.38, 13.56], [-4.23, 4.26, 13.78], [-2.11, 8.51, 13.86], [-2.17, 6.37, 15.7], [-4.29, 6.35, 15.62], [0.09, 8.48, 15.89], [-2.01, 4.13, 17.91], [-1.97, 6.33, 17.73], [0.1, 6.32, 17.77], [-2.15, 10.77, 7.88], [-4.28, 10.56, 7.58], [-4.27, 4.22, 7.92], [-2.15, 8.52, 9.63], [-2.17, 10.62, 9.87], [-0.03, 10.59, 9.75], [-4.29, 8.53, 11.68], [-2.18, 8.51, 11.76], [-2.11, 10.64, 11.94], [-4.26, 10.63, 13.62], [-4.25, 8.5, 13.76], [-6.35, 4.23, 13.85], [-2.08, 10.64, 15.51], [-4.23, 10.62, 15.74], [-4.19, 4.25, 15.89], [-2.12, 8.45, 17.83], [-2.02, 10.61, 17.54], [-4.12, 2.17, 17.73], [-6.41, 6.51, 7.88], [-0.03, 2.05, 7.58], [-4.27, 8.48, 7.92], [-6.41, 4.26, 9.63], [-6.42, 6.36, 9.87], [-4.28, 6.33, 9.75], [-0.03, 0.02, 11.68], [-6.43, 4.26, 11.76], [-6.37, 6.39, 11.94], [-0.01, 2.13, 13.59], [-8.49, 4.25, 13.78], [-6.37, 8.5, 13.85], [-6.39, 6.37, 15.51], [-0.01, 2.11, 15.69], [-4.11, 8.5, 15.86], [-6.31, 4.27, 17.66], [-6.31, 6.37, 17.56], [-4.1, 6.46, 17.68], [2.1, 6.51, 7.88], [-0.03, 6.31, 7.58], [-4.27, 12.73, 7.92], [2.1, 4.26, 9.63], [2.09, 6.36, 9.87], [-4.28, 10.59, 9.75], [-0.03, 4.28, 11.68], [2.08, 4.26, 11.76], [2.14, 6.39, 11.94], [-0.02, 6.38, 13.58], [0.02, 4.26, 13.78], [2.16, 8.49, 13.84], [2.14, 6.41, 15.54], [-0.03, 6.36, 15.67], [-8.44, 4.23, 15.9], [-6.32, 8.49, 17.6], [2.31, 6.36, 17.53], [-4.12, 10.44, 17.91], [-2.15, 2.26, 7.88], [-0.03, 10.56, 7.58], [-0.01, 4.22, 7.92], [2.1, 8.52, 9.63], [-2.17, 2.11, 9.87], [-0.03, 2.08, 9.75], [-0.03, 8.53, 11.68], [2.08, 8.51, 11.76], [-2.11, 2.13, 11.94], [-0.02, 10.63, 13.56], [0.01, 8.5, 13.78], [-2.1, 4.25, 13.83], [-2.11, 2.13, 15.43], [0.01, 10.61, 15.63], [0.08, 4.23, 15.89], [2.16, 8.55, 17.55], [-2.06, 2.06, 17.42], [0.01, 2.16, 17.86], [0.59, 5.23, 30.82], [-5.57, 5.68, 30.46], [-2.3, 6.38, 29.96], [-2.36, 1.82, 30.12], [-3.77, 4.09, 29.32], [-7.49, 5.83, 29.66], [-1.05, 3.97, 29.25], [1.64, 3.44, 28.95], [-0.01, 6.6, 28.28], [1.95, 8.59, 28.19], [-0.14, 1.69, 27.81], [1.61, 5.29, 27.79], [-2.29, 5.32, 27.38], [-2.79, 2.57, 27.22], [0.23, 4.27, 26.58], [-6.28, 6.6, 26.45], [1.77, 6.57, 26.07], [-0.99, 2.62, 26.07], [-0.98, 6.59, 25.62], [2.67, 9.18, 25.49], [-2.03, 4.04, 24.85], [-6.07, 8.44, 24.73], [0.26, 2.51, 24.34], [-3.68, 5.28, 24.34], [0.24, 5.19, 23.85], [-5.63, 5.85, 23.79], [-2.25, 6.34, 23.15], [-2.1, 1.93, 22.96], [-3.84, 4.0, 22.66], [-7.4, 5.81, 22.61], [-1.26, 4.18, 21.86], [1.71, 3.49, 22.1], [0.03, 6.57, 21.39], [2.11, 8.52, 21.29], [-0.18, 1.89, 20.97], [1.7, 5.27, 20.99], [-1.99, 6.02, 19.74], [-2.91, 2.36, 20.19], [0.46, 4.34, 19.63], [-6.32, 6.42, 19.53], [2.15, 6.65, 19.53], [-1.1, 3.05, 19.49], [-5.79, 3.1, 30.82], [0.82, 7.81, 30.46], [4.08, 8.5, 29.96], [-4.49, 8.2, 30.12], [2.61, 6.22, 29.32], [-1.11, 7.96, 29.66], [-3.18, 10.36, 29.25], [-0.49, 9.82, 28.95], [-6.39, 4.47, 28.28], [-4.43, 6.47, 28.19], [-2.27, 8.07, 27.81], [-4.77, 3.16, 27.79], [-4.41, 11.7, 27.38], [-4.91, 8.96, 27.22], [-1.89, 10.65, 26.58], [0.11, 8.73, 26.45], [-4.62, 4.45, 26.07], [-3.12, 9.0, 26.07], [-7.36, 4.46, 25.62], [-3.71, 7.05, 25.49], [-4.16, 10.43, 24.85], [-3.94, 2.05, 24.73], [-1.87, 8.89, 24.33], [2.71, 7.41, 24.35], [-1.9, 11.57, 23.82], [0.76, 7.98, 23.8], [4.15, 8.48, 23.18], [-4.22, 8.31, 22.93], [2.54, 6.13, 22.69], [-1.02, 7.94, 22.62], [-3.45, 10.6, 21.78], [-0.41, 9.87, 22.08], [-6.36, 4.45, 21.36], [-4.3, 6.38, 21.26], [-2.32, 8.25, 20.96], [-4.71, 3.15, 20.97], [-4.12, 12.6, 19.43], [-5.05, 8.72, 20.13], [-1.69, 10.69, 19.61], [0.09, 8.52, 19.43], [-4.27, 4.48, 19.45], [-3.25, 9.34, 19.45]], "relaxed_positions_A": [[-2.15, 6.51, 7.88], [-4.28, 6.31, 7.58], [-0.01, 8.48, 7.92], [-2.15, 4.26, 9.63], [-2.17, 6.36, 9.87], [-0.03, 6.33, 9.75], [-4.29, 4.28, 11.68], [-2.18, 4.26, 11.76], [-2.11, 6.39, 11.94], [-4.26, 6.38, 13.58], [-4.25, 4.26, 13.81], [-2.13, 8.5, 13.85], [-2.14, 6.39, 15.67], [-4.26, 6.34, 15.65], [0.04, 8.47, 15.92], [-2.09, 4.09, 17.91], [-2.11, 6.32, 17.73], [-0.02, 6.28, 17.83], [-2.15, 10.77, 7.88], [-4.28, 10.56, 7.58], [-4.27, 4.22, 7.92], [-2.15, 8.52, 9.63], [-2.17, 10.62, 9.87], [-0.03, 10.59, 9.75], [-4.29, 8.53, 11.68], [-2.18, 8.51, 11.76], [-2.11, 10.64, 11.94], [-4.25, 10.64, 13.67], [-4.25, 8.5, 13.76], [-6.36, 4.23, 13.85], [-2.11, 10.66, 15.53], [-4.23, 10.61, 15.79], [-4.29, 4.23, 15.96], [-2.17, 8.44, 17.91], [-2.11, 10.6, 17.58], [-4.2, 2.05, 17.81], [-6.41, 6.51, 7.88], [-0.03, 2.05, 7.58], [-4.27, 8.48, 7.92], [-6.41, 4.26, 9.63], [-6.42, 6.36, 9.87], [-4.28, 6.33, 9.75], [-0.03, 0.02, 11.68], [-6.43, 4.26, 11.76], [-6.37, 6.39, 11.94], [0.02, 2.12, 13.65], [-8.5, 4.25, 13.77], [-6.39, 8.49, 13.86], [-6.38, 6.39, 15.57], [-0.02, 2.11, 15.76], [-4.23, 8.49, 15.86], [-6.4, 4.25, 17.73], [-6.44, 6.36, 17.61], [-4.26, 6.47, 17.74], [2.1, 6.51, 7.88], [-0.03, 6.31, 7.58], [-4.27, 12.73, 7.92], [2.1, 4.26, 9.63], [2.09, 6.36, 9.87], [-4.28, 10.59, 9.75], [-0.03, 4.28, 11.68], [2.08, 4.26, 11.76], [2.14, 6.39, 11.94], [-0.02, 6.37, 13.63], [0.0, 4.26, 13.78], [2.12, 8.51, 13.85], [2.13, 6.42, 15.56], [0.01, 6.35, 15.72], [-8.53, 4.22, 15.89], [-6.39, 8.49, 17.66], [2.19, 6.34, 17.57], [-4.22, 10.44, 17.93], [-2.15, 2.26, 7.88], [-0.03, 10.56, 7.58], [-0.01, 4.22, 7.92], [2.1, 8.52, 9.63], [-2.17, 2.11, 9.87], [-0.03, 2.08, 9.75], [-0.03, 8.53, 11.68], [2.08, 8.51, 11.76], [-2.11, 2.13, 11.94], [-0.01, 10.63, 13.59], [-0.01, 8.51, 13.79], [-2.14, 4.26, 13.84], [-2.14, 2.14, 15.45], [-0.0, 10.63, 15.67], [0.02, 4.21, 15.89], [2.12, 8.54, 17.64], [-2.13, 2.06, 17.43], [-0.08, 2.11, 17.96], [0.49, 5.21, 30.94], [-5.67, 5.66, 30.59], [-2.4, 6.35, 30.08], [-2.46, 1.8, 30.24], [-3.87, 4.07, 29.44], [-7.59, 5.81, 29.79], [-1.15, 3.95, 29.37], [1.54, 3.42, 29.07], [-0.11, 6.57, 28.4], [1.85, 8.57, 28.32], [-0.24, 1.66, 27.93], [1.51, 5.26, 27.92], [-2.39, 5.29, 27.51], [-2.89, 2.55, 27.34], [0.13, 4.24, 26.7], [-6.38, 6.58, 26.57], [1.67, 6.55, 26.19], [-1.09, 2.6, 26.19], [-1.08, 6.57, 25.75], [2.57, 9.15, 25.62], [-2.13, 4.02, 24.97], [-6.17, 8.41, 24.86], [0.17, 2.49, 24.46], [-3.79, 5.22, 24.44], [0.12, 5.17, 23.95], [-5.74, 5.82, 23.88], [-2.37, 6.33, 23.27], [-2.22, 1.93, 23.04], [-3.94, 4.01, 22.69], [-7.55, 5.8, 22.72], [-1.38, 4.18, 21.95], [1.57, 3.47, 22.16], [-0.1, 6.52, 21.48], [2.02, 8.51, 21.38], [-0.29, 1.89, 21.02], [1.58, 5.27, 21.05], [-2.09, 5.99, 19.76], [-3.04, 2.32, 20.28], [0.32, 4.34, 19.68], [-6.43, 6.37, 19.62], [2.05, 6.64, 19.58], [-1.23, 3.01, 19.53], [-5.89, 3.08, 30.94], [0.71, 7.78, 30.59], [3.98, 8.48, 30.08], [-4.59, 8.18, 30.24], [2.51, 6.2, 29.44], [-1.21, 7.94, 29.79], [-3.28, 10.33, 29.37], [-0.59, 9.8, 29.07], [-6.49, 4.45, 28.4], [-4.53, 6.44, 28.32], [-2.37, 8.05, 27.93], [-4.87, 3.13, 27.92], [-4.51, 11.67, 27.51], [-5.01, 8.93, 27.34], [-2.0, 10.63, 26.7], [0.0, 8.71, 26.57], [-4.72, 4.42, 26.19], [-3.22, 8.98, 26.19], [-7.46, 4.44, 25.75], [-3.81, 7.03, 25.62], [-4.26, 10.4, 24.97], [-4.04, 2.03, 24.86], [-1.97, 8.87, 24.43], [2.59, 7.36, 24.47], [-2.0, 11.55, 23.94], [0.64, 7.96, 23.9], [4.02, 8.46, 23.31], [-4.35, 8.31, 23.01], [2.42, 6.13, 22.76], [-1.13, 7.92, 22.7], [-3.56, 10.61, 21.9], [-0.55, 9.87, 22.17], [-6.48, 4.42, 21.5], [-4.36, 6.37, 21.31], [-2.41, 8.28, 21.03], [-4.87, 3.14, 21.0], [-4.18, 12.52, 19.58], [-5.16, 8.69, 20.21], [-1.89, 10.69, 19.65], [-0.02, 8.48, 19.57], [-4.37, 4.44, 19.47], [-3.38, 9.22, 19.4]], "largest_force_eV_per_A": 0.061}, "notes_on_the_results": {"warnings": ["The joined cell has rearranged, moving an atom of Al in Mo₃Al₂C by 1.3 Å, and another search could end elsewhere."]}, "run_times": ["structure search with the learned potential PET-MAD and D3 (174 atoms): 499 s on 16 vCPUs (AMD EPYC).", "r²SCAN+rVV10 relaxation of a slab in our DFT code, 7 runs (84 to 174 atoms): 152 to 2,092 s each on 16 vCPUs (Intel Xeon).", "r²SCAN+rVV10 single point of a slab in our DFT code, 3 runs (174 atoms): 164 to 299 s each on 60 vCPUs (AMD EPYC, Intel Xeon).", "r²SCAN+rVV10 single point of a slab in our DFT code, 4 runs (84 to 90 atoms): 76 to 137 s each on 16 vCPUs (Intel Xeon)."]}